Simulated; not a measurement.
{"formula": "Ba3(CO3)Cl4", "space_group": "Pnma", "property": "dielectric response", "method": {"name": "r²SCAN perturbation theory, at 0 K", "program": "dft", "known_error": "In our tests against measurements, in r²SCAN, electronic permittivities of main-group and closed-shell compounds were typically 4% too high (65 crystals), and static ones under 20 were 4% off (85, mostly measured at room temperature)."}, "notes": ["The indices and the reflectance, at normal incidence, hold well below the gap and above the vibrations, and the polarisability is by Clausius and Mossotti's relation. A single permittivity is a mean over directions, and the single index and the reflectance follow from the mean electronic permittivity. The principal indices are listed lowest first, and the birefringence is their spread.", "Tensors have x along a and y in the plane of a and b, and a Born tensor is that of the atom at its site's listed position, with a row for each direction of the field. An element's sites are numbered in the structure's order.", "The listed frequencies are harmonic, at Γ and transverse, with each degenerate set given once. Stability away from Γ wasn't calculated.", "The remaining notes are on the crystal's structure and ground state.", "The gap in r²SCAN is typically 20 to 30% too narrow, by our tests."], "structure": {"cell": {"a": 8.411, "b": 9.557, "c": 12.472}, "sites": [["Ba", "4c", 0.045, 0.25, 0.0354], ["Ba", "8d", 0.0501, 0.5075, 0.3195], ["C", "4c", 0.2775, 0.25, 0.2887], ["O", "4c", 0.1403, 0.25, 0.2437], ["O", "8d", 0.1573, 0.6324, 0.8137], ["Cl", "4c", 0.1617, 0.25, 0.7965], ["Cl", "4c", 0.4514, 0.25, 0.0143], ["Cl", "8d", 0.1952, 0.5409, 0.08]], "relaxed_in": "r²SCAN", "starting_structure": "a calculated one from the Materials Project"}, "values": {"static_permittivity": 9.46, "electronic_permittivity": 2.98, "ionic_permittivity": 6.48, "refractive_index": 1.73, "principal_refractive_indices": [1.7, 1.734, 1.746], "birefringence": 0.045, "reflectance_below_the_gap": 0.071, "electronic_polarisability_Å3_per_formula_unit": 23.8, "static_permittivity_tensor": [[10.5, 0, 0], [0, 8.72, 0], [0, 0, 9.2]], "electronic_permittivity_tensor": [[3.01, 0, 0], [0, 3.05, 0], [0, 0, 2.89]], "born_charges_e": [{"site": "Ba1", "mean": 2.62, "tensor": [[2.57, 0, -0.03], [0, 2.5, 0], [-0.01, 0, 2.8]]}, {"site": "Ba2", "mean": 2.68, "tensor": [[2.75, -0.1, -0.09], [-0.07, 2.8, 0.2], [-0.11, 0.07, 2.5]]}, {"site": "C", "mean": 2.14, "tensor": [[2.62, 0, 1.2], [0, 3.08, 0], [1.05, 0, 0.74]]}, {"site": "O1", "mean": -1.68, "tensor": [[-2.17, 0, -0.67], [0, -1.5, 0], [-0.58, 0, -1.36]]}, {"site": "O2", "mean": -1.65, "tensor": [[-1.69, -0.44, 0.29], [-0.4, -2.18, 0.1], [0.23, 0.09, -1.07]]}, {"site": "Cl1", "mean": -1.3, "tensor": [[-1.32, 0, -0.1], [0, -1.38, 0], [-0.13, 0, -1.2]]}, {"site": "Cl2", "mean": -1.29, "tensor": [[-1.07, 0, -0.1], [0, -1.47, 0], [-0.07, 0, -1.34]]}, {"site": "Cl3", "mean": -1.28, "tensor": [[-1.37, 0.05, -0.05], [0.07, -1.23, 0.07], [-0.08, 0.03, -1.25]]}], "infrared_active_frequencies_cm-1": [52, 55, 61, 69, 80, 81, 82, 87, 91, 97, 99, 102, 107, 110, 112, 118, 123, 126, 134, 135, 142, 145, 149, 149, 149, 158, 168, 169, 177, 177, 184, 186, 195, 197, 212, 215, 231, 249, 258, 686, 700, 708, 861, 861, 1078, 1079, 1431, 1443, 1479], "permittivity_that_each_adds": [0.36, 0.11, 0.27, 0.04, 0.1, 0.22, 0.02, 1.13, 0.07, 0.24, 0.34, 0.07, 0.31, 0.0, 0.02, 0.14, 0.14, 0.0, 0.48, 0.73, 0.01, 0.0, 0.19, 0.26, 0.19, 0.05, 0.07, 0.25, 0.05, 0.0, 0.02, 0.28, 0.05, 0.0, 0.09, 0.06, 0.0, 0.01, 0.01, 0.0, 0.0, 0.0, 0.0, 0.0, 0.0, 0.0, 0.04, 0.04, 0.01], "other_optical_frequencies_cm-1": [37, 41, 46, 51, 54, 62, 64, 69, 70, 72, 74, 74, 74, 79, 82, 86, 88, 89, 89, 90, 97, 98, 99, 104, 104, 106, 108, 109, 114, 119, 121, 121, 122, 124, 130, 135, 140, 141, 142, 146, 147, 157, 160, 161, 162, 162, 167, 167, 167, 173, 180, 184, 187, 188, 188, 196, 196, 218, 218, 219, 225, 227, 234, 237, 249, 259, 686, 699, 708, 709, 709, 861, 862, 1078, 1079, 1430, 1434, 1435, 1453, 1487], "highest_polar_longitudinal_frequency_cm-1": 1485}, "ground_state": {"method": "r²SCAN", "program": "dft", "energy_above_hull_meV_per_atom": 0, "magnetic_order": "none"}, "notes_on_the_results": {"notes": ["Of the 6.48 that the ions add to the mean permittivity, 1.13 comes from the vibration at 87 cm⁻¹ (kinetic energy 67% Cl and 32% Ba) and 0.73 from that at 135 cm⁻¹ (81% Cl and 16% Ba). The lowest vibration that adds 0.1 or more is at 52 cm⁻¹ (77% Ba and 19% Cl), and adds 0.36. The polar vibrations' mean frequency, weighted by what each adds and taken over inverse squares, is 96 cm⁻¹.", "The lowest optical vibration's kinetic energy is 76% Ba and 12% Cl, and the highest one's 72% C and 28% O.", "The structure's symmetry forbids piezoelectricity."]}, "run_times": {"this_property": ["r²SCAN DFPT Γ-point phonons, permittivity and Born charges with their ground state (44 atoms, 12 k-points, further k-points of its own for the field's response): 4.1 min on 16 vCPUs (Intel Xeon)."]}}